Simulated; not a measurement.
{"formula": "LaPd4GaAl2", "space_group": "R-3m", "property": "electric field gradients and quadrupole couplings", "method": {"name": "r²SCAN", "program": "our DFT code", "known_error": "In our tests on 74 crystals, 83 quadrupole couplings of various elements lay typically 10% from the measured ones, and within 25% four times in five, though small ones can be far off."}, "notes": ["The gradients are for atoms at rest. Vzz is the tensor's principal value of largest size. A coupling is the size of eQVzz/h, for the isotope's tabulated quadrupole moment Q (Stone, IAEA, INDC(NDS)-0833, 2021). A site's number counts its element's sites in the structure's order."], "caution": "Some of these results are doubtful; see the notes after them.", "structure": {"cell": {"a": 4.282, "c": 26.892}, "sites": [["La", "3a", 0, 0, 0], ["Pd", "6c", 0, 0, 0.1357], ["Pd", "6c", 0, 0, 0.4066], ["Ga", "3b", 0, 0, 0.5], ["Al", "6c", 0, 0, 0.2367]], "relaxed_in": "r²SCAN", "starting_structure": "a calculated one from the Alexandria database"}, "values": {"sites": {"La": {"Vzz_1e21_V_per_m2": -7.34, "asymmetry": 0.0, "isotope": "139La", "quadrupole_coupling_size_MHz": 36.6, "highest_NQR_line_MHz": 7.83}, "Pd1": {"Vzz_1e21_V_per_m2": 0.61, "asymmetry": 0.0, "isotope": "105Pd", "quadrupole_coupling_size_MHz": 9.7, "highest_NQR_line_MHz": 2.91}, "Pd2": {"Vzz_1e21_V_per_m2": 0.45, "asymmetry": 0.0, "isotope": "105Pd", "quadrupole_coupling_size_MHz": 7.11, "highest_NQR_line_MHz": 2.13}, "Ga": {"Vzz_1e21_V_per_m2": 1.04, "asymmetry": 0.0, "isotope": "69Ga", "quadrupole_coupling_size_MHz": 4.29, "highest_NQR_line_MHz": 2.14}, "Al": {"Vzz_1e21_V_per_m2": 1.82, "asymmetry": 0.0, "Vzz_axis": "along c (towards a neighbouring Pd)", "isotope": "27Al", "quadrupole_coupling_size_MHz": 6.46, "highest_NQR_line_MHz": 1.94}}}, "ground_state": {"method": "r²SCAN", "program": "our DFT code", "energy_above_hull_meV_per_atom": 98, "magnetic_order": "none"}, "notes_on_the_results": {"notes": ["By Löwdin's projections, Al's p orbital along the axis of Vzz holds 0.71 electrons, and the two across it 0.77 each on average. These counts move charge from anions to cations, so they compare only between sites with like neighbours, and to about 0.03 electron. In our tests an imbalance of under 0.2 electron followed the gradient poorly.", "The gradient at Pd1 and Pd2 is what is left of large parts that cancel. In our repeats of gradients over 0.3 × 10²¹ V/m² that passed our other checks, our DFT code's and VASP's sizes differed by over a quarter at 3 of 36 sites of Pd and 12 of 55 of Pt.", "At La, Pd1, Pd2 and Ga, a coarser mesh of k-points may change the gradient by up to a quarter, or by 0.04 × 10²¹ V/m² where it is small."]}, "run_times": {"this_property": ["Our DFT code, r²SCAN single point with electric field gradients (8 atoms, 3,200 k-points): 20 s on 16 vCPUs (Intel Xeon).", "Our DFT code, r²SCAN single point with electric field gradients (8 atoms, 1,350 k-points): 22 s on 4 vCPUs (AMD EPYC).", "Our DFT code, r²SCAN single point (8 atoms, 722 k-points): 22 s on 4 vCPUs (Intel Xeon).", "Together these used 8.3 vCPU-minutes."]}}